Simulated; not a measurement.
{"formula": "YPt2CuAl", "space_group": "I-4m2", "property": "plasma frequency and Fermi velocity", "method": {"name": "r²SCAN", "program": "The DFT code and BoltzTraP2 26.3.1", "known_error": "In our tests on 28 metals, its plasma frequencies missed the measured ones by 13% in the median and were mostly too high, most of all in the magnets Fe and FeSn, at 1.7 and 2.6 times the measured."}, "notes": ["BoltzTraP2 interpolated the bands from 210 irreducible k-points. The sums over the Fermi surface are at 300 K, without spin–orbit coupling. The plasma frequency is Drude's, unscreened. All electrons are taken to have one mean free path λ, which isn't calculated. Correlations that make electrons heavier are left out."], "values": {"plasma_frequency_eV": 5.16, "rms_fermi_velocity_1e5_m_per_s": 6.77, "resistivity_times_mean_free_path_1e-16_ohm_m2": 13.0, "lowest_plasma_frequency_eV": 4.96, "highest_plasma_frequency_eV": 5.26, "resistivity_times_mean_free_path_along_best_axis_1e-16_ohm_m2": 12.3, "resistivity_times_mean_free_path_along_worst_axis_1e-16_ohm_m2": 14.4}, "structure": {"cell": {"a": 3.798, "c": 12.275}, "sites": [["Y", "2a", 0, 0, 0], ["Pt", "4e", 0, 0, 0.389], ["Cu", "2c", 0, 0.5, 0.25], ["Al", "2d", 0, 0.5, 0.75]], "relaxed_in": "r²SCAN", "starting_structure": "a calculated one from the Alexandria database"}, "ground_state": {"method": "r²SCAN", "program": "dft", "energy_above_hull_meV_per_atom": 86, "magnetic_order": "none"}, "notes_on_the_results": {"notes": ["The plasma frequency is 5.26 eV in the ab plane and 4.96 along c, with a root mean square of 5.16. On their own k-mesh, these sums have 0.39 states per eV and atom at the Fermi level.", "The resistivity times λ is 12.3 × 10⁻¹⁶ Ω m² in the ab plane and 14.4 along c, with a harmonic mean of 13.0."]}, "run_times": {"this_property": ["r²SCAN single point with band energies, 3 runs (5 atoms, 512 k-points): from 28 s (bands at 87 k-points) to 55 s (bands at 320 k-points) on 4 vCPUs (Intel Xeon), summing to 2.0 min.", "BoltzTraP2, band interpolation and Boltzmann transport, 2 runs (5 atoms, 5 bands): 10 s (87 irreducible k-points) and 11 s (210 irreducible k-points) on 4 vCPUs (AMD EPYC).", "Together these used 9.3 vCPU-minutes."]}}